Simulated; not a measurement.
{"formula": "RbCrCl3", "space_group": "P-1", "property": "lattice thermal conductivity", "of": {"temperature_K": 300}, "method": {"name": "the phonons' Boltzmann equation with three-phonon, four-phonon and isotope scattering but none by spins, and wave-like tunnelling between branches, on forces from r²SCAN+U+rVV10", "program": "The DFT code, phono3py 4.13 and FourPhonon 1.3, with our own scripts for the force constants", "known_error": "In our test of r²SCAN near 300 K on 7 crystals with such strongly damped phonons, it was typically a factor of 1.4 from the measured value, and mostly too low. None of those was a metal or a magnet, or held hydrogen."}, "notes": ["The crystal is taken as perfectly ordered, and any mixing of its elements on one kind of site, as in a solid solution, would usually lower the conductivity, and greatly if their masses differ widely.", "The conductivity is a mean over directions, for the perfect lattice as it is at 0 K, whether or not that survives to this temperature.", "The force constants were fitted to the forces in 70 randomly displaced supercells, with Born charges found by perturbation theory with PBEsol+U, on the crystal as relaxed in that, with a U of 2.8 eV on Cr.", "The forces are those of the antiferromagnetic state that was calculated, at 0 K. Heat that the spins carry is left out, and so is their scattering of phonons. That scattering would lower the lattice's part, above all where the spins are disordered. In our test at 300 K, MnF₂, MnO and MnTe, and NiO and Fe₂O₃ with a U, came out at 0.7 to 1.4 times their measured conductivities, but Cr₂O₃ at 3.4 times.", "The strongest bonds set the cubic forces' share, which says little of a loosely held atom.", "The carriers' medians are weighted by the heat that each mode carries, and that of the free path needn't be the product of the other two. These medians follow whichever modes still carry the heat, so more scattering can raise them.", "The carriers' speed along a direction is only its part that way, and the figures that name no direction are of the mean.", "Branches are counted from the lowest at each wavevector.", "The phonons' mesh has 891 wavevectors, and a listed mode's share of the heat is that of all its equivalent wavevectors together. The modes nearest Γ also stand for the longer waves that the mesh misses, so their shares, and those of the lowest frequencies, depend on the mesh. The four-phonon rates are sampled at random, so the lifetime and share of a mode that is scattered mostly that way can be far off.", "Tunnelling between branches is in the conductivity, and is left out of the shares of the heat and of the medians.", "An element's sites are numbered in the order in which the structure lists them.", "The heat capacity and the diffusivity too are the vibrations' alone.", "Wavevectors q are in the reciprocal axes of the conventional cell.", "The remaining notes are on the crystal's structure and ground state.", "In our tests on five chlorides and bromides, the gap in r²SCAN with a U was up to 1.5 eV too narrow.", "r²SCAN+U+rVV10 can choose the wrong magnetic order, or give one to a crystal that really has none.", "With a U, an order of the d orbitals can distort a crystal far more than it really does."], "caution": "Some of these results are doubtful; see the notes after them.", "structure": {"cell": {"a": 6.209, "b": 6.907, "c": 6.92, "alpha": 61.02, "beta": 89.94, "gamma": 87.79}, "sites": [["Rb", "2i", 0.246, 0.6665, 0.6636], ["Cr", "1a", 0, 0, 0], ["Cr", "1d", 0.5, 0, 0], ["Cl", "2i", 0.1975, 0.165, 0.6652], ["Cl", "2i", 0.2419, 0.1585, 0.1563], ["Cl", "2i", 0.3103, 0.6648, 0.1636]], "relaxed_in": "r²SCAN+U+rVV10 (U = 1 eV on Cr)", "starting_structure": "a calculated one from the Materials Project"}, "values": {"conductivity_W_per_m_K": 0.68, "conductivity_by_axis_W_per_m_K": {"a": 0.99, "b": 0.49, "c": 0.5}, "principal_conductivities_W_per_m_K": [0.46, 0.58, 0.99], "isotopically_pure_conductivity_W_per_m_K": 0.68, "conductivity_in_100_nm_grains_W_per_m_K": 0.62, "conductivity_by_axis_within_one_100_nm_grain_W_per_m_K": {"a": 0.92, "b": 0.45, "c": 0.46}, "frequency_below_which_heat_is_carried_in_100_nm_grains_cm-1": {"50%": 37, "90%": 138}, "percent_of_heat_by_the_lowest_three_branches_in_100_nm_grains": 58, "lattice_thermal_diffusivity_mm2_per_s": 0.44, "isochoric_heat_capacity_MJ_per_m3_K": 1.52, "heat_carriers": {"median_free_path_nm": 4.1, "median_speed_km_per_s": 1.8, "median_lifetime_ps": 2.2, "percent_of_heat_capacity_that_carries_half_the_heat": 1.8}, "heat_carriers_along_the_best_direction": {"median_speed_km_per_s": 1.5, "median_lifetime_ps": 1.4, "percent_of_heat_capacity_that_carries_half_the_heat": 1.8}, "heat_carriers_along_the_worst_direction": {"median_speed_km_per_s": 1.4, "median_lifetime_ps": 2.8, "percent_of_heat_capacity_that_carries_half_the_heat": 0.48}, "frequency_below_which_heat_is_carried_cm-1": {"50%": 33, "90%": 129}, "percent_of_heat_by_frequency_cm-1": {"0 to 50": 64, "50 to 100": 19, "100 to 150": 9, "150 to 200": 1, "200 to 250": 1, "250 to 300": 3, "over 300": 3}, "percent_of_heat_by_branch": {"1": 22, "2": 20, "3": 20, "4": 6, "5": 4, "6": 2, "7 to 30": 26}, "modes_that_carry_the_most_heat": [{"branch": 3, "at": "q = (0, 0, 1/9)", "equivalent_wavevectors": 2, "frequency_cm-1": 21, "speed_km_per_s": 3.4, "lifetime_ps": 12, "percent_of_heat": 1.9}, {"branch": 3, "at": "q = (0, 1/9, 1/9)", "equivalent_wavevectors": 2, "frequency_cm-1": 22, "speed_km_per_s": 3.4, "lifetime_ps": 11, "percent_of_heat": 1.9}, {"branch": 3, "at": "q = (1/11, 0, 0)", "equivalent_wavevectors": 2, "frequency_cm-1": 17, "speed_km_per_s": 3.5, "lifetime_ps": 13, "percent_of_heat": 1.9}, {"branch": 3, "at": "q = (0, 1/9, 0)", "equivalent_wavevectors": 2, "frequency_cm-1": 21, "speed_km_per_s": 3.4, "lifetime_ps": 12, "percent_of_heat": 1.9}, {"branch": 1, "at": "q = (0, 0, 1/9)", "equivalent_wavevectors": 2, "frequency_cm-1": 9, "speed_km_per_s": 2.2, "lifetime_ps": 20, "percent_of_heat": 1.4}, {"branch": 1, "at": "q = (0, 1/9, 0)", "equivalent_wavevectors": 2, "frequency_cm-1": 9, "speed_km_per_s": 2.3, "lifetime_ps": 15, "percent_of_heat": 1.2}, {"branch": 2, "at": "q = (1/11, 1/9, 0)", "equivalent_wavevectors": 2, "frequency_cm-1": 14, "speed_km_per_s": 2.3, "lifetime_ps": 17, "percent_of_heat": 1.1}, {"branch": 2, "at": "q = (1/11, 0, 0)", "equivalent_wavevectors": 2, "frequency_cm-1": 7, "speed_km_per_s": 1.7, "lifetime_ps": 32, "percent_of_heat": 1.0}], "heat_capacity_weighted_anharmonic_linewidth_percent_of_frequency": 8.0, "cubic_forces_at_classical_thermal_displacements_percent_of_harmonic": 25, "four_phonon_percent_of_heat_carrying_phonons_scattering": 18, "tunnelling_percent_of_conductivity": 27}, "ground_state": {"method": "r²SCAN+U+rVV10", "program": "dft", "energy_above_hull_meV_per_atom": 0, "magnetic_order": "antiferromagnetic"}, "notes_on_the_results": {"notes": ["The direction of the lowest principal value lies 27° from b.", "The conductivity would be 18% higher without four-phonon scattering, and 2% lower in the relaxation-time approximation.", "Our own correction for the longest sound waves, which phono3py's mesh samples poorly, gives 8% of the conductivity.", "The grains' walls are taken to scatter every phonon. The conductivity in grains includes 0.18 W/(m K) of tunnelling, which was calculated again with the walls' scattering added to the modes' widths. The values by axis within one grain include tunnelling.", "Tunnelling isn't calculated again for the mean values without four-phonon scattering and with one isotope of each element, but is held at 0.18 W/(m K).", "By the fitted force constants, the lowest optical mode at Γ is 43 cm⁻¹, with 95% of its kinetic energy on Rb; and the lowest mode of the waves that double the cell, at q = (0, 1/2, 1/2), is 9 cm⁻¹, moving the atoms mostly along a, with 54% of its kinetic energy on Cl (22% on Cl2 and 16% on Cl1), 27% on Cr (14% on Cr1 and 13% on Cr2) and 19% on Rb. Under 40 cm⁻¹ the fit can be off by tens of cm⁻¹, and can hide a weak instability. A mode can be low because its atoms are heavy, so these shares needn't show which atom is held most loosely.", "At 300 K its phonons are strongly damped. Heat then also shifts their frequencies, which is left out, and can change the value by a third or more.", "In its harmonic spectrum, by frozen waves, a mode at Γ or on the zone's boundary is too soft, beside the calculation's noise, to be sure of its frequency or that it's real.", "The remaining notes are on the crystal's structure and ground state.", "The crystal's relaxation began in space group C2/m with 10 atoms in the primitive cell, and didn't keep that symmetry."]}, "run_times": {"this_property": ["Drawing of randomly displaced supercells: 2 s on 4 vCPUs (AMD EPYC).", "r²SCAN+U+rVV10 single point, 74 runs (spin-polarised): from 24 s (60 atoms, 6 k-points) to 2.7 min (100 atoms, 2×2×2 k-mesh) on 16 vCPUs (AMD EPYC), summing to 89 min.", "PBEsol+U single point, 3 runs (20 atoms, spin-polarised): from 8 s (24 k-points) to 18 s (72 k-points) on 16 vCPUs (AMD EPYC), summing to 35 s.", "PBEsol+U single point, 2 runs (20 atoms, 12 k-points, spin-polarised, light settings): 10 to 13 s each on 4 vCPUs (AMD EPYC).", "PBEsol+U search for the lowest filling of the orbitals, 2 runs (20 atoms, 6 k-points, spin-polarised, light settings): 7 to 8 s each on 4 vCPUs (AMD EPYC).", "PBEsol+U relaxation, 2 runs (20 atoms, spin-polarised): 18 s (24 k-points, 6 steps) and 27 s (18 k-points, 12 steps) on 16 vCPUs (AMD EPYC).", "PBEsol+U single point with band energies, 3 runs (20 atoms, 72 k-points, spin-polarised): from 22 s (bands at 15 k-points) to 41 s (bands at 105 k-points) on 16 vCPUs (AMD EPYC), summing to 95 s.", "PBEsol+U DFPT permittivity and Born charges with their ground state (20 atoms, 32 k-points, further k-points of its own for the field's response, spin-polarised): 60 s on 16 vCPUs (AMD EPYC).", "phono3py and FourPhonon, phonon Boltzmann transport with three-phonon scattering and randomly sampled four-phonon processes, after a fit of force constants to given forces (10 atoms, 891 three-phonon q-points): 13 min on 16 vCPUs (Intel Xeon).", "Together these used 28 vCPU-hours."]}}